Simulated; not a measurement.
{"material": "amorphous Ga₂O₃ on GaN", "family": "amorphous insulators on GaN and silicon carbide", "design": {"channel": "GaN", "host": "Ga", "guest": null, "share": 0.1, "nitrogen": 0}, "what": "one periodic stack of amorphous Ga₂O₃ and GaN(0001), with two interfaces", "formula": "Ga172H18N120O87", "method": "Quenched from the melt with the learned potential PET-MAD, and partly relaxed in r²SCAN with the channel's inner planes held. The barriers use this stack's line-up, HSE06 edges for the channel, and dielectric-dependent PBE0 edges for the vibrating glass. The channel is two mirrored halves, whose backs are capped with hydrogen and face each other across a gap.", "check_against_measurements": {"summary": "Barriers for holes were compared with 18 photoemission values from three groups, mostly of simple oxides on GaN. A change of insulator within one group's values was 0.63 eV off, against 1.03 eV for predicting no change, but among the metal oxides alone it was hardly better than predicting no change. Barriers for electrons failed the same check (1.6 eV off, no better than no change), and oxynitrides, the interface's own dipole and the other properties are unchecked.", "properties": {"barrier for holes": {"bar": "missed, with an error in a change of 0.63 eV, where 0.5 was allowed and predicting no change gives 1.03", "least_change_taken_as_resolved": "0.65 eV"}}, "failed": {"barrier for electrons": "an error in a change of 1.63 eV, against a bar of 0.50 and 1.60 for predicting no change"}}, "caveats": ["The hybrid's gaps of these glasses can miss those of real films by about 2 eV either way. Silica's is 9.9 eV against a measured 8.9 (Afanas'ev and Stesmans, 2000), and MgO's barriers on GaN are 2.3 eV for holes and 0.1 for electrons, against a measured 1.2 and 2.8 (Supardan and colleagues, 2019)."], "caution": "Some of these results are doubtful; see the notes after them.", "against_photoemission": "In this design's mean, the insulator's conduction edge over the channel's valence edge is 0.14 eV below one group's measured value, and the barrier for holes is 0.17 eV below one group's measured value.", "quench_ps": 14.1, "barriers_ev": {"electrons": 0.898, "holes": 0.634}, "r2scan_gap_at_one_k_point_ev": 1.533, "largest_force_left_ev_angstrom": 0.066, "structure_from_learned_potential": {"lattice_angstrom": [[9.567, 5.524, 0.0], [-9.567, 5.524, 0.0], [0.0, 0.0, 46.518]], "sites_fractional": [["Ga", 0.0021, 0.5015, 0.6013], ["Ga", 0.1677, 0.8318, 0.6028], ["Ga", 0.9965, 0.9904, 0.6043], ["Ga", 0.1646, 0.3291, 0.6021], ["Ga", 0.3323, 0.6697, 0.6041], ["Ga", 0.3332, 0.1674, 0.6002], ["Ga", 0.5006, 0.5009, 0.6047], ["Ga", 0.6626, 0.8297, 0.604], ["Ga", 0.5015, 0.9971, 0.6013], ["Ga", 0.6685, 0.3299, 0.6039], ["Ga", 0.8314, 0.6592, 0.6032], ["Ga", 0.8325, 0.1639, 0.6012], ["N", 0.1681, 0.6681, 0.5881], ["N", 0.3344, 0.9999, 0.5889], ["N", 0.1614, 0.1599, 0.5888], ["N", 0.3324, 0.4995, 0.5908], ["N", 0.4996, 0.8313, 0.5884], ["N", 0.5032, 0.336, 0.5899], ["N", 0.6655, 0.6643, 0.5901], ["N", 0.832, 0.9948, 0.5898], ["N", 0.6666, 0.1646, 0.5887], ["N", 0.8313, 0.4948, 0.5884], ["N", 0.9986, 0.8283, 0.5898], ["N", 0.0003, 0.3317, 0.589], ["Ga", 0.1675, 0.6673, 0.5469], ["Ga", 0.3333, 0.9993, 0.547], ["Ga", 0.1652, 0.1652, 0.547], ["Ga", 0.3337, 0.5007, 0.548], ["Ga", 0.4999, 0.8327, 0.5471], ["Ga", 0.5016, 0.3348, 0.5476], ["Ga", 0.6664, 0.6663, 0.5479], ["Ga", 0.833, 0.9986, 0.5476], ["Ga", 0.6666, 0.1669, 0.547], ["Ga", 0.8329, 0.4994, 0.5471], ["Ga", 0.9999, 0.8328, 0.5476], ["Ga", 0.0002, 0.3334, 0.547], ["N", 0.0, 0.5, 0.5336], ["N", 0.1667, 0.8333, 0.5336], ["N", 0.0, 0.0, 0.5336], ["N", 0.1667, 0.3333, 0.5336], ["N", 0.3333, 0.6667, 0.5336], ["N", 0.3333, 0.1667, 0.5336], ["N", 0.5, 0.5, 0.5336], ["N", 0.6667, 0.8333, 0.5336], ["N", 0.5, 0.0, 0.5336], ["N", 0.6667, 0.3333, 0.5336], ["N", 0.8333, 0.6667, 0.5336], ["N", 0.8333, 0.1667, 0.5336], ["Ga", 0.0, 0.5, 0.4915], ["Ga", 0.1667, 0.8333, 0.4915], ["Ga", 0.0, 0.0, 0.4915], ["Ga", 0.1667, 0.3333, 0.4915], ["Ga", 0.3333, 0.6667, 0.4915], ["Ga", 0.3333, 0.1667, 0.4915], ["Ga", 0.5, 0.5, 0.4915], ["Ga", 0.6667, 0.8333, 0.4915], ["Ga", 0.5, 0.0, 0.4915], ["Ga", 0.6667, 0.3333, 0.4915], ["Ga", 0.8333, 0.6667, 0.4915], ["Ga", 0.8333, 0.1667, 0.4915], ["N", 0.1667, 0.6667, 0.4777], ["N", 0.3333, 1.0, 0.4777], ["N", 0.1667, 0.1667, 0.4777], ["N", 0.3333, 0.5, 0.4777], ["N", 0.5, 0.8333, 0.4777], ["N", 0.5, 0.3333, 0.4777], ["N", 0.6667, 0.6667, 0.4777], ["N", 0.8333, 1.0, 0.4777], ["N", 0.6667, 0.1667, 0.4777], ["N", 0.8333, 0.5, 0.4777], ["N", 0.0, 0.8333, 0.4777], ["N", 1.0, 0.3333, 0.4777], ["Ga", 0.1667, 0.6667, 0.4357], ["Ga", 0.3333, 1.0, 0.4357], ["Ga", 0.1667, 0.1667, 0.4357], ["Ga", 0.3333, 0.5, 0.4357], ["Ga", 0.5, 0.8333, 0.4357], ["Ga", 0.5, 0.3333, 0.4357], ["Ga", 0.6667, 0.6667, 0.4357], ["Ga", 0.8333, 1.0, 0.4357], ["Ga", 0.6667, 0.1667, 0.4357], ["Ga", 0.8333, 0.5, 0.4357], ["Ga", 0.0, 0.8333, 0.4357], ["Ga", 1.0, 0.3333, 0.4357], ["N", 0.0, 0.5, 0.4219], ["N", 0.1667, 0.8333, 0.4219], ["N", 0.0, 0.0, 0.4219], ["N", 0.1667, 0.3333, 0.4219], ["N", 0.3333, 0.6667, 0.4219], ["N", 0.3333, 0.1667, 0.4219], ["N", 0.5, 0.5, 0.4219], ["N", 0.6667, 0.8333, 0.4219], ["N", 0.5, 0.0, 0.4219], ["N", 0.6667, 0.3333, 0.4219], ["N", 0.8333, 0.6667, 0.4219], ["N", 0.8333, 0.1667, 0.4219], ["Ga", 0.0, 0.5, 0.3798], ["Ga", 0.1667, 0.8333, 0.3798], ["Ga", 0.0, 0.0, 0.3798], ["Ga", 0.1667, 0.3333, 0.3798], ["Ga", 0.3333, 0.6667, 0.3798], ["Ga", 0.3333, 0.1667, 0.3798], ["Ga", 0.5, 0.5, 0.3798], ["Ga", 0.6667, 0.8333, 0.3798], ["Ga", 0.5, 0.0, 0.3798], ["Ga", 0.6667, 0.3333, 0.3798], ["Ga", 0.8333, 0.6667, 0.3798], ["Ga", 0.8333, 0.1667, 0.3798], ["N", 0.1667, 0.6667, 0.3661], ["N", 0.3333, 1.0, 0.3661], ["N", 0.1667, 0.1667, 0.3661], ["N", 0.3333, 0.5, 0.3661], ["N", 0.5, 0.8333, 0.3661], ["N", 0.5, 0.3333, 0.3661], ["N", 0.6667, 0.6667, 0.3661], ["N", 0.8333, 1.0, 0.3661], ["N", 0.6667, 0.1667, 0.3661], ["N", 0.8333, 0.5, 0.3661], ["N", 0.0, 0.8333, 0.3661], ["N", 1.0, 0.3333, 0.3661], ["H", 0.3333, 1.0, 0.3441], ["H", 0.1667, 0.1667, 0.3441], ["H", 0.3333, 0.5, 0.3441], ["H", 0.5, 0.8333, 0.3441], ["H", 0.6667, 0.6667, 0.3441], ["H", 0.6667, 0.1667, 0.3441], ["H", 0.8333, 0.5, 0.3441], ["H", 0.0, 0.8333, 0.3441], ["H", 1.0, 0.3333, 0.3441], ["Ga", 0.0062, 0.4979, 0.9983], ["Ga", 0.1666, 0.8351, 0.0033], ["Ga", 0.0043, 0.0037, 0.9989], ["Ga", 0.1701, 0.3358, 0.0013], ["Ga", 0.3336, 0.6704, 0.0032], ["Ga", 0.3352, 0.171, 0.0003], ["Ga", 0.5004, 0.5027, 0.0021], ["Ga", 0.6667, 0.8326, 0.9997], ["Ga", 0.5009, 0.001, 0.0002], ["Ga", 0.6642, 0.3378, 0.997], ["Ga", 0.8345, 0.6648, 0.0009], ["Ga", 0.8345, 0.1717, 0.0001], ["N", 0.1629, 0.6659, 0.015], ["N", 0.3364, 0.0037, 0.0139], ["N", 0.1665, 0.1671, 0.0141], ["N", 0.3335, 0.503, 0.0151], ["N", 0.5035, 0.8368, 0.0146], ["N", 0.5023, 0.3359, 0.0143], ["N", 0.6704, 0.6698, 0.0141], ["N", 0.8351, 0.0021, 0.012], ["N", 0.6653, 0.171, 0.0124], ["N", 0.8364, 0.4969, 0.0121], ["N", 0.9985, 0.8359, 0.0139], ["N", 0.0013, 0.3322, 0.0143], ["Ga", 0.1652, 0.6656, 0.0565], ["Ga", 0.3345, 0.0013, 0.056], ["Ga", 0.1665, 0.1665, 0.0559], ["Ga", 0.3332, 0.4999, 0.0566], ["Ga", 0.5011, 0.8342, 0.0563], ["Ga", 0.5009, 0.3333, 0.0559], ["Ga", 0.6674, 0.6675, 0.056], ["Ga", 0.834, 0.0004, 0.055], ["Ga", 0.6664, 0.1679, 0.0551], ["Ga", 0.8336, 0.4986, 0.055], ["Ga", 0.9994, 0.834, 0.056], ["Ga", 0.0001, 0.3333, 0.0559], ["N", 0.0, 0.5, 0.0696], ["N", 0.1667, 0.8333, 0.0696], ["N", 0.0, 0.0, 0.0696], ["N", 0.1667, 0.3333, 0.0696], ["N", 0.3333, 0.6667, 0.0696], ["N", 0.3333, 0.1667, 0.0696], ["N", 0.5, 0.5, 0.0696], ["N", 0.6667, 0.8333, 0.0696], ["N", 0.5, 0.0, 0.0696], ["N", 0.6667, 0.3333, 0.0696], ["N", 0.8333, 0.6667, 0.0696], ["N", 0.8333, 0.1667, 0.0696], ["Ga", 0.0, 0.5, 0.1117], ["Ga", 0.1667, 0.8333, 0.1117], ["Ga", 0.0, 0.0, 0.1117], ["Ga", 0.1667, 0.3333, 0.1117], ["Ga", 0.3333, 0.6667, 0.1117], ["Ga", 0.3333, 0.1667, 0.1117], ["Ga", 0.5, 0.5, 0.1117], ["Ga", 0.6667, 0.8333, 0.1117], ["Ga", 0.5, 0.0, 0.1117], ["Ga", 0.6667, 0.3333, 0.1117], ["Ga", 0.8333, 0.6667, 0.1117], ["Ga", 0.8333, 0.1667, 0.1117], ["N", 0.1667, 0.6667, 0.1254], ["N", 0.3333, 1.0, 0.1254], ["N", 0.1667, 0.1667, 0.1254], ["N", 0.3333, 0.5, 0.1254], ["N", 0.5, 0.8333, 0.1254], ["N", 0.5, 0.3333, 0.1254], ["N", 0.6667, 0.6667, 0.1254], ["N", 0.8333, 1.0, 0.1254], ["N", 0.6667, 0.1667, 0.1254], ["N", 0.8333, 0.5, 0.1254], ["N", 0.0, 0.8333, 0.1254], ["N", 1.0, 0.3333, 0.1254], ["Ga", 0.1667, 0.6667, 0.1675], ["Ga", 0.3333, 1.0, 0.1675], ["Ga", 0.1667, 0.1667, 0.1675], ["Ga", 0.3333, 0.5, 0.1675], ["Ga", 0.5, 0.8333, 0.1675], ["Ga", 0.5, 0.3333, 0.1675], ["Ga", 0.6667, 0.6667, 0.1675], ["Ga", 0.8333, 1.0, 0.1675], ["Ga", 0.6667, 0.1667, 0.1675], ["Ga", 0.8333, 0.5, 0.1675], ["Ga", 0.0, 0.8333, 0.1675], ["Ga", 1.0, 0.3333, 0.1675], ["N", 0.0, 0.5, 0.1813], ["N", 0.1667, 0.8333, 0.1813], ["N", 0.0, 0.0, 0.1813], ["N", 0.1667, 0.3333, 0.1813], ["N", 0.3333, 0.6667, 0.1813], ["N", 0.3333, 0.1667, 0.1813], ["N", 0.5, 0.5, 0.1813], ["N", 0.6667, 0.8333, 0.1813], ["N", 0.5, 0.0, 0.1813], ["N", 0.6667, 0.3333, 0.1813], ["N", 0.8333, 0.6667, 0.1813], ["N", 0.8333, 0.1667, 0.1813], ["Ga", 0.0, 0.5, 0.2233], ["Ga", 0.1667, 0.8333, 0.2233], ["Ga", 0.0, 0.0, 0.2233], ["Ga", 0.1667, 0.3333, 0.2233], ["Ga", 0.3333, 0.6667, 0.2233], ["Ga", 0.3333, 0.1667, 0.2233], ["Ga", 0.5, 0.5, 0.2233], ["Ga", 0.6667, 0.8333, 0.2233], ["Ga", 0.5, 0.0, 0.2233], ["Ga", 0.6667, 0.3333, 0.2233], ["Ga", 0.8333, 0.6667, 0.2233], ["Ga", 0.8333, 0.1667, 0.2233], ["N", 0.1667, 0.6667, 0.2371], ["N", 0.3333, 1.0, 0.2371], ["N", 0.1667, 0.1667, 0.2371], ["N", 0.3333, 0.5, 0.2371], ["N", 0.5, 0.8333, 0.2371], ["N", 0.5, 0.3333, 0.2371], ["N", 0.6667, 0.6667, 0.2371], ["N", 0.8333, 1.0, 0.2371], ["N", 0.6667, 0.1667, 0.2371], ["N", 0.8333, 0.5, 0.2371], ["N", 0.0, 0.8333, 0.2371], ["N", 1.0, 0.3333, 0.2371], ["H", 0.3333, 1.0, 0.259], ["H", 0.1667, 0.1667, 0.259], ["H", 0.3333, 0.5, 0.259], ["H", 0.5, 0.8333, 0.259], ["H", 0.6667, 0.6667, 0.259], ["H", 0.6667, 0.1667, 0.259], ["H", 0.8333, 0.5, 0.259], ["H", 0.0, 0.8333, 0.259], ["H", 1.0, 0.3333, 0.259], ["O", 0.8869, 0.4539, 0.9158], ["O", 0.8739, 0.6636, 0.7371], ["Ga", 0.2211, 0.5132, 0.9423], ["O", 0.4569, 0.0714, 0.7928], ["Ga", 0.9718, 0.1381, 0.8806], ["Ga", 0.3168, 0.5758, 0.8061], ["O", 0.0568, 0.6541, 0.7886], ["O", 0.1593, 0.293, 0.6418], ["O", 0.3938, 0.7587, 0.8701], ["O", 0.9655, 0.7336, 0.9115], ["Ga", 0.162, 0.6773, 0.6637], ["Ga", 0.0135, 0.3832, 0.7033], ["Ga", 0.6765, 0.9925, 0.7266], ["O", 0.1857, 0.8568, 0.6429], ["O", 0.5042, 0.5145, 0.9633], ["Ga", 0.0401, 0.3467, 0.8205], ["O", 0.1216, 0.154, 0.8574], ["Ga", 0.7778, 0.5202, 0.9333], ["Ga", 0.7686, 0.3777, 0.8179], ["Ga", 0.0409, 0.0355, 0.8241], ["O", 0.0068, 0.443, 0.7391], ["Ga", 0.1654, 0.1901, 0.9401], ["O", 0.2063, 0.9819, 0.887], ["Ga", 0.318, 0.0425, 0.8176], ["Ga", 0.9861, 0.143, 0.6567], ["Ga", 0.321, 0.8368, 0.9467], ["O", 0.3106, 0.2609, 0.9122], ["Ga", 0.2288, 0.2502, 0.7787], ["O", 0.9991, 0.6721, 0.6819], ["O", 0.5937, 0.3451, 0.8854], ["O", 0.766, 0.7383, 0.6892], ["O", 0.0985, 0.1711, 0.7494], ["Ga", 0.6719, 0.0027, 0.9433], ["Ga", 0.9289, 0.3166, 0.9333], ["O", 0.037, 0.4693, 0.9597], ["O", 0.933, 0.088, 0.8038], ["O", 0.0162, 0.2177, 0.917], ["O", 0.3415, 0.1741, 0.6403], ["Ga", 0.8543, 0.3169, 0.7579], ["O", 0.0858, 0.706, 0.8676], ["O", 0.7488, 0.8911, 0.7436], ["O", 0.315, 0.6812, 0.9642], ["O", 0.6207, 0.8035, 0.6425], ["Ga", 0.0262, 0.851, 0.8779], ["O", 0.1865, 0.3724, 0.7972], ["O", 0.6673, 0.9937, 0.7952], ["Ga", 0.9351, 0.8, 0.6723], ["Ga", 0.5576, 0.5097, 0.7877], ["Ga", 0.7131, 0.4958, 0.73], ["O", 0.3279, 0.7089, 0.6421], ["Ga", 0.6093, 0.6615, 0.6683], ["Ga", 0.569, 0.6668, 0.935], ["O", 0.3406, 0.7494, 0.7929], ["O", 0.8587, 0.672, 0.9613], ["Ga", 0.7732, 0.7432, 0.7569], ["Ga", 0.3677, 0.9564, 0.7218], ["O", 0.705, 0.942, 0.8538], ["Ga", 0.8286, 0.6777, 0.8267], ["O", 0.2965, 0.2646, 0.6959], ["Ga", 0.9051, 0.0404, 0.7638], ["O", 0.0114, 0.2041, 0.6941], ["O", 0.4819, 0.4905, 0.646], ["O", 0.6182, 0.3794, 0.8023], ["O", 0.3326, 0.8132, 0.6918], ["Ga", 0.7653, 0.0894, 0.8263], ["O", 0.5037, 0.9394, 0.743], ["O", 0.9717, 0.8558, 0.8388], ["O", 0.6974, 0.3367, 0.7511], ["O", 0.4965, 0.979, 0.9593], ["O", 0.9616, 0.8982, 0.765], ["Ga", 0.4519, 0.2468, 0.708], ["O", 0.2895, 0.6102, 0.7456], ["O", 0.2492, 0.8709, 0.8335], ["O", 0.6466, 0.0207, 0.688], ["O", 0.061, 0.9485, 0.7035], ["O", 0.7241, 0.656, 0.8608], ["O", 0.185, 0.3431, 0.9614], ["O", 0.1623, 0.5359, 0.8319], ["O", 0.8849, 0.5499, 0.8335], ["O", 0.8127, 0.1722, 0.9602], ["Ga", 0.718, 0.1867, 0.6654], ["O", 0.4062, 0.1362, 0.74], ["O", 0.6129, 0.5676, 0.7491], ["Ga", 0.1021, 0.6709, 0.8267], ["O", 0.4102, 0.0793, 0.6898], ["O", 0.8209, 0.6395, 0.6423], ["O", 0.5049, 0.0076, 0.6417], ["O", 0.387, 0.5727, 0.9226], ["O", 0.196, 0.0932, 0.8016], ["O", 0.3339, 0.2007, 0.9617], ["O", 0.1718, 0.8466, 0.9636], ["Ga", 0.3253, 0.6455, 0.7086], ["Ga", 0.3449, 0.0164, 0.6544], ["Ga", 0.0614, 0.6132, 0.9022], ["O", 0.6574, 0.8353, 0.9592], ["O", 0.4758, 0.5804, 0.8102], ["Ga", 0.0374, 0.8353, 0.7367], ["O", 0.3933, 0.1773, 0.847], ["O", 0.6881, 0.2106, 0.8387], ["O", 0.9795, 0.9776, 0.6453], ["Ga", 0.7478, 0.8231, 0.8741], ["O", 0.2417, 0.7796, 0.9126], ["O", 0.4035, 0.4743, 0.8686], ["Ga", 0.4916, 0.9214, 0.7839], ["O", 0.631, 0.543, 0.9178], ["O", 0.2017, 0.8343, 0.7417], ["O", 0.8467, 0.3492, 0.6861], ["O", 0.8845, 0.325, 0.7983], ["Ga", 0.1881, 0.6775, 0.7629], ["O", 0.8261, 0.1463, 0.7451], ["O", 0.6146, 0.7804, 0.9016], ["Ga", 0.52, 0.2391, 0.7718], ["Ga", 0.2774, 0.1706, 0.8765], ["Ga", 0.3392, 0.5826, 0.8845], ["Ga", 0.5715, 0.9179, 0.8823], ["Ga", 0.3271, 0.3217, 0.6579], ["O", 0.4916, 0.7007, 0.6904], ["O", 0.8397, 0.1565, 0.6412], ["O", 0.4748, 0.0163, 0.8792], ["Ga", 0.0146, 0.8331, 0.9452], ["O", 0.15, 0.505, 0.9036], ["O", 0.7075, 0.0574, 0.9071], ["O", 0.7405, 0.6778, 0.7953], ["O", 0.647, 0.3654, 0.9568], ["O", 0.0167, 0.5287, 0.6398], ["Ga", 0.5718, 0.495, 0.8775], ["O", 0.1689, 0.5291, 0.6865], ["O", 0.7013, 0.326, 0.6431], ["Ga", 0.494, 0.8449, 0.665], ["O", 0.9215, 0.9459, 0.8889], ["O", 0.0352, 0.0066, 0.9574], ["O", 0.6085, 0.4056, 0.6984], ["Ga", 0.5556, 0.1939, 0.8643], ["Ga", 0.8575, 0.5001, 0.661], ["Ga", 0.4744, 0.3555, 0.941], ["O", 0.9282, 0.2223, 0.85], ["Ga", 0.2909, 0.8635, 0.8737], ["Ga", 0.1187, 0.1359, 0.7118], ["O", 0.4129, 0.3322, 0.772]]}, "structure_after_r2scan": {"lattice_angstrom": [[9.567, 5.524, 0.0], [-9.567, 5.524, 0.0], [0.0, 0.0, 46.518]], "sites_fractional": [["Ga", 0.0042, 0.5028, 0.6016], ["Ga", 0.1694, 0.8331, 0.6031], ["Ga", 0.999, 0.9925, 0.6046], ["Ga", 0.1674, 0.3312, 0.6023], ["Ga", 0.3345, 0.6714, 0.6042], ["Ga", 0.3352, 0.1687, 0.6006], ["Ga", 0.5028, 0.5023, 0.6049], ["Ga", 0.6648, 0.8313, 0.6039], ["Ga", 0.5032, 0.9983, 0.6015], ["Ga", 0.6713, 0.3312, 0.6044], ["Ga", 0.8334, 0.6606, 0.6036], ["Ga", 0.8347, 0.1654, 0.6018], ["N", 0.17, 0.6695, 0.5883], ["N", 0.3361, 0.0012, 0.589], ["N", 0.164, 0.1618, 0.5889], ["N", 0.3348, 0.5012, 0.5908], ["N", 0.5016, 0.8328, 0.5885], ["N", 0.5056, 0.3372, 0.5901], ["N", 0.6677, 0.6656, 0.5902], ["N", 0.8344, 0.9967, 0.5899], ["N", 0.6689, 0.1657, 0.5889], ["N", 0.8335, 0.4963, 0.5887], ["N", 0.0004, 0.8297, 0.5901], ["N", 0.0024, 0.333, 0.5892], ["Ga", 0.1676, 0.6675, 0.5471], ["Ga", 0.3335, 0.9996, 0.5471], ["Ga", 0.1653, 0.1654, 0.5472], ["Ga", 0.334, 0.5009, 0.5481], ["Ga", 0.5001, 0.8329, 0.5472], ["Ga", 0.5019, 0.3351, 0.5478], ["Ga", 0.6666, 0.6665, 0.548], ["Ga", 0.8333, 0.9988, 0.5478], ["Ga", 0.6669, 0.167, 0.5472], ["Ga", 0.833, 0.4996, 0.5474], ["Ga", 0.9999, 0.8329, 0.5479], ["Ga", 0.0004, 0.3336, 0.5473], ["N", 0.0, 0.5, 0.5336], ["N", 0.1667, 0.8333, 0.5336], ["N", 0.0, 0.0, 0.5336], ["N", 0.1667, 0.3333, 0.5336], ["N", 0.3333, 0.6667, 0.5336], ["N", 0.3333, 0.1667, 0.5336], ["N", 0.5, 0.5, 0.5336], ["N", 0.6667, 0.8333, 0.5336], ["N", 0.5, 0.0, 0.5336], ["N", 0.6667, 0.3333, 0.5336], ["N", 0.8333, 0.6667, 0.5336], ["N", 0.8333, 0.1667, 0.5336], ["Ga", 0.0, 0.5, 0.4915], ["Ga", 0.1667, 0.8333, 0.4915], ["Ga", 0.0, 0.0, 0.4915], ["Ga", 0.1667, 0.3333, 0.4915], ["Ga", 0.3333, 0.6667, 0.4915], ["Ga", 0.3333, 0.1667, 0.4915], ["Ga", 0.5, 0.5, 0.4915], ["Ga", 0.6667, 0.8333, 0.4915], ["Ga", 0.5, 0.0, 0.4915], ["Ga", 0.6667, 0.3333, 0.4915], ["Ga", 0.8333, 0.6667, 0.4915], ["Ga", 0.8333, 0.1667, 0.4915], ["N", 0.1667, 0.6667, 0.4777], ["N", 0.3333, 1.0, 0.4777], ["N", 0.1667, 0.1667, 0.4777], ["N", 0.3333, 0.5, 0.4777], ["N", 0.5, 0.8333, 0.4777], ["N", 0.5, 0.3333, 0.4777], ["N", 0.6667, 0.6667, 0.4777], ["N", 0.8333, 1.0, 0.4777], ["N", 0.6667, 0.1667, 0.4777], ["N", 0.8333, 0.5, 0.4777], ["N", 0.0, 0.8333, 0.4777], ["N", 1.0, 0.3333, 0.4777], ["Ga", 0.1667, 0.6667, 0.4357], ["Ga", 0.3333, 1.0, 0.4357], ["Ga", 0.1667, 0.1667, 0.4357], ["Ga", 0.3333, 0.5, 0.4357], ["Ga", 0.5, 0.8333, 0.4357], ["Ga", 0.5, 0.3333, 0.4357], ["Ga", 0.6667, 0.6667, 0.4357], ["Ga", 0.8333, 1.0, 0.4357], ["Ga", 0.6667, 0.1667, 0.4357], ["Ga", 0.8333, 0.5, 0.4357], ["Ga", 0.0, 0.8333, 0.4357], ["Ga", 1.0, 0.3333, 0.4357], ["N", 0.0, 0.5, 0.4219], ["N", 0.1667, 0.8333, 0.4219], ["N", 0.0, 0.0, 0.4219], ["N", 0.1667, 0.3333, 0.4219], ["N", 0.3333, 0.6667, 0.4219], ["N", 0.3333, 0.1667, 0.4219], ["N", 0.5, 0.5, 0.4219], ["N", 0.6667, 0.8333, 0.4219], ["N", 0.5, 0.0, 0.4219], ["N", 0.6667, 0.3333, 0.4219], ["N", 0.8333, 0.6667, 0.4219], ["N", 0.8333, 0.1667, 0.4219], ["Ga", 0.0, 0.5, 0.3798], ["Ga", 0.1667, 0.8333, 0.3798], ["Ga", 0.0, 0.0, 0.3798], ["Ga", 0.1667, 0.3333, 0.3798], ["Ga", 0.3333, 0.6667, 0.3798], ["Ga", 0.3333, 0.1667, 0.3798], ["Ga", 0.5, 0.5, 0.3798], ["Ga", 0.6667, 0.8333, 0.3798], ["Ga", 0.5, 0.0, 0.3798], ["Ga", 0.6667, 0.3333, 0.3798], ["Ga", 0.8333, 0.6667, 0.3798], ["Ga", 0.8333, 0.1667, 0.3798], ["N", 0.1667, 0.6667, 0.3661], ["N", 0.3333, 1.0, 0.3661], ["N", 0.1667, 0.1667, 0.3661], ["N", 0.3333, 0.5, 0.3661], ["N", 0.5, 0.8333, 0.3661], ["N", 0.5, 0.3333, 0.3661], ["N", 0.6667, 0.6667, 0.3661], ["N", 0.8333, 1.0, 0.3661], ["N", 0.6667, 0.1667, 0.3661], ["N", 0.8333, 0.5, 0.3661], ["N", 0.0, 0.8333, 0.3661], ["N", 1.0, 0.3333, 0.3661], ["H", 0.3333, 1.0, 0.3441], ["H", 0.1667, 0.1667, 0.3441], ["H", 0.3333, 0.5, 0.3441], ["H", 0.5, 0.8333, 0.3441], ["H", 0.6667, 0.6667, 0.3441], ["H", 0.6667, 0.1667, 0.3441], ["H", 0.8333, 0.5, 0.3441], ["H", 0.0, 0.8333, 0.3441], ["H", 1.0, 0.3333, 0.3441], ["Ga", 0.0037, 0.497, 0.9983], ["Ga", 0.1635, 0.8344, 0.003], ["Ga", 0.0016, 0.0029, 0.9988], ["Ga", 0.1676, 0.3349, 0.0011], ["Ga", 0.3313, 0.6698, 0.0028], ["Ga", 0.333, 0.1705, 0.0002], ["Ga", 0.4975, 0.5018, 0.0018], ["Ga", 0.6641, 0.8317, 0.9993], ["Ga", 0.4984, 0.0003, 0.9998], ["Ga", 0.6614, 0.3374, 0.9969], ["Ga", 0.8315, 0.664, 0.0009], ["Ga", 0.8319, 0.1711, 0.9998], ["N", 0.1608, 0.6656, 0.015], ["N", 0.334, 0.0029, 0.0138], ["N", 0.1643, 0.1664, 0.0141], ["N", 0.3311, 0.5026, 0.015], ["N", 0.5012, 0.8361, 0.0145], ["N", 0.5, 0.3356, 0.0144], ["N", 0.6676, 0.669, 0.0141], ["N", 0.8327, 0.0016, 0.012], ["N", 0.663, 0.1704, 0.0124], ["N", 0.8341, 0.4964, 0.0122], ["N", 0.9959, 0.8353, 0.0141], ["N", 0.9989, 0.3312, 0.0143], ["Ga", 0.165, 0.6656, 0.0563], ["Ga", 0.3344, 0.0012, 0.0558], ["Ga", 0.1663, 0.1665, 0.0558], ["Ga", 0.333, 0.5, 0.0564], ["Ga", 0.5008, 0.8342, 0.0561], ["Ga", 0.5007, 0.3334, 0.0558], ["Ga", 0.667, 0.6674, 0.0559], ["Ga", 0.8337, 0.0004, 0.0549], ["Ga", 0.666, 0.1678, 0.055], ["Ga", 0.8334, 0.4985, 0.0549], ["Ga", 0.999, 0.834, 0.056], ["Ga", 0.9999, 0.3332, 0.0558], ["N", 0.0, 0.5, 0.0696], ["N", 0.1667, 0.8333, 0.0696], ["N", 0.0, 0.0, 0.0696], ["N", 0.1667, 0.3333, 0.0696], ["N", 0.3333, 0.6667, 0.0696], ["N", 0.3333, 0.1667, 0.0696], ["N", 0.5, 0.5, 0.0696], ["N", 0.6667, 0.8333, 0.0696], ["N", 0.5, 0.0, 0.0696], ["N", 0.6667, 0.3333, 0.0696], ["N", 0.8333, 0.6667, 0.0696], ["N", 0.8333, 0.1667, 0.0696], ["Ga", 0.0, 0.5, 0.1117], ["Ga", 0.1667, 0.8333, 0.1117], ["Ga", 0.0, 0.0, 0.1117], ["Ga", 0.1667, 0.3333, 0.1117], ["Ga", 0.3333, 0.6667, 0.1117], ["Ga", 0.3333, 0.1667, 0.1117], ["Ga", 0.5, 0.5, 0.1117], ["Ga", 0.6667, 0.8333, 0.1117], ["Ga", 0.5, 0.0, 0.1117], ["Ga", 0.6667, 0.3333, 0.1117], ["Ga", 0.8333, 0.6667, 0.1117], ["Ga", 0.8333, 0.1667, 0.1117], ["N", 0.1667, 0.6667, 0.1254], ["N", 0.3333, 1.0, 0.1254], ["N", 0.1667, 0.1667, 0.1254], ["N", 0.3333, 0.5, 0.1254], ["N", 0.5, 0.8333, 0.1254], ["N", 0.5, 0.3333, 0.1254], ["N", 0.6667, 0.6667, 0.1254], ["N", 0.8333, 1.0, 0.1254], ["N", 0.6667, 0.1667, 0.1254], ["N", 0.8333, 0.5, 0.1254], ["N", 0.0, 0.8333, 0.1254], ["N", 1.0, 0.3333, 0.1254], ["Ga", 0.1667, 0.6667, 0.1675], ["Ga", 0.3333, 1.0, 0.1675], ["Ga", 0.1667, 0.1667, 0.1675], ["Ga", 0.3333, 0.5, 0.1675], ["Ga", 0.5, 0.8333, 0.1675], ["Ga", 0.5, 0.3333, 0.1675], ["Ga", 0.6667, 0.6667, 0.1675], ["Ga", 0.8333, 1.0, 0.1675], ["Ga", 0.6667, 0.1667, 0.1675], ["Ga", 0.8333, 0.5, 0.1675], ["Ga", 0.0, 0.8333, 0.1675], ["Ga", 1.0, 0.3333, 0.1675], ["N", 0.0, 0.5, 0.1813], ["N", 0.1667, 0.8333, 0.1813], ["N", 0.0, 0.0, 0.1813], ["N", 0.1667, 0.3333, 0.1813], ["N", 0.3333, 0.6667, 0.1813], ["N", 0.3333, 0.1667, 0.1813], ["N", 0.5, 0.5, 0.1813], ["N", 0.6667, 0.8333, 0.1813], ["N", 0.5, 0.0, 0.1813], ["N", 0.6667, 0.3333, 0.1813], ["N", 0.8333, 0.6667, 0.1813], ["N", 0.8333, 0.1667, 0.1813], ["Ga", 0.0, 0.5, 0.2233], ["Ga", 0.1667, 0.8333, 0.2233], ["Ga", 0.0, 0.0, 0.2233], ["Ga", 0.1667, 0.3333, 0.2233], ["Ga", 0.3333, 0.6667, 0.2233], ["Ga", 0.3333, 0.1667, 0.2233], ["Ga", 0.5, 0.5, 0.2233], ["Ga", 0.6667, 0.8333, 0.2233], ["Ga", 0.5, 0.0, 0.2233], ["Ga", 0.6667, 0.3333, 0.2233], ["Ga", 0.8333, 0.6667, 0.2233], ["Ga", 0.8333, 0.1667, 0.2233], ["N", 0.1667, 0.6667, 0.2371], ["N", 0.3333, 1.0, 0.2371], ["N", 0.1667, 0.1667, 0.2371], ["N", 0.3333, 0.5, 0.2371], ["N", 0.5, 0.8333, 0.2371], ["N", 0.5, 0.3333, 0.2371], ["N", 0.6667, 0.6667, 0.2371], ["N", 0.8333, 1.0, 0.2371], ["N", 0.6667, 0.1667, 0.2371], ["N", 0.8333, 0.5, 0.2371], ["N", 0.0, 0.8333, 0.2371], ["N", 1.0, 0.3333, 0.2371], ["H", 0.3333, 1.0, 0.259], ["H", 0.1667, 0.1667, 0.259], ["H", 0.3333, 0.5, 0.259], ["H", 0.5, 0.8333, 0.259], ["H", 0.6667, 0.6667, 0.259], ["H", 0.6667, 0.1667, 0.259], ["H", 0.8333, 0.5, 0.259], ["H", 0.0, 0.8333, 0.259], ["H", 1.0, 0.3333, 0.259], ["O", 0.8785, 0.4499, 0.916], ["O", 0.8721, 0.6616, 0.7371], ["Ga", 0.2153, 0.511, 0.9422], ["O", 0.4486, 0.0656, 0.793], ["Ga", 0.9603, 0.1297, 0.8812], ["Ga", 0.3122, 0.5714, 0.8076], ["O", 0.0534, 0.6415, 0.7887], ["O", 0.165, 0.2963, 0.642], ["O", 0.3851, 0.7529, 0.8703], ["O", 0.9562, 0.7278, 0.9118], ["Ga", 0.1659, 0.6793, 0.6641], ["Ga", 0.0185, 0.3861, 0.7045], ["Ga", 0.6759, 0.9929, 0.7274], ["O", 0.1884, 0.8584, 0.643], ["O", 0.4963, 0.5121, 0.9632], ["Ga", 0.0353, 0.3437, 0.8219], ["O", 0.111, 0.1464, 0.8581], ["Ga", 0.772, 0.5198, 0.9331], ["Ga", 0.7635, 0.3734, 0.8187], ["Ga", 0.0328, 0.0306, 0.8246], ["O", 0.0086, 0.4449, 0.7404], ["Ga", 0.1608, 0.1886, 0.94], ["O", 0.1987, 0.9778, 0.8873], ["Ga", 0.3106, 0.0369, 0.8179], ["Ga", 0.9929, 0.1476, 0.6573], ["Ga", 0.3152, 0.835, 0.9465], ["O", 0.3041, 0.2567, 0.9122], ["Ga", 0.2248, 0.2486, 0.78], ["O", 0.0033, 0.6745, 0.6823], ["O", 0.5817, 0.3386, 0.8858], ["O", 0.7717, 0.7468, 0.6892], ["O", 0.0974, 0.1691, 0.7502], ["Ga", 0.6676, 0.0007, 0.9429], ["Ga", 0.9245, 0.3153, 0.933], ["O", 0.0316, 0.4666, 0.9598], ["O", 0.9258, 0.0831, 0.8042], ["O", 0.0101, 0.2145, 0.9172], ["O", 0.3454, 0.1761, 0.6405], ["Ga", 0.855, 0.3166, 0.7591], ["O", 0.0784, 0.7026, 0.868], ["O", 0.7457, 0.889, 0.7443], ["O", 0.31, 0.6796, 0.964], ["O", 0.6251, 0.8077, 0.6424], ["Ga", 0.0187, 0.847, 0.8783], ["O", 0.1797, 0.3699, 0.798], ["O", 0.6597, 0.9908, 0.7958], ["Ga", 0.9405, 0.803, 0.673], ["Ga", 0.5537, 0.5073, 0.7884], ["Ga", 0.7127, 0.4916, 0.7313], ["O", 0.3312, 0.7117, 0.6421], ["Ga", 0.6156, 0.6672, 0.6682], ["Ga", 0.561, 0.6629, 0.9347], ["O", 0.3361, 0.7418, 0.793], ["O", 0.8521, 0.6715, 0.9613], ["Ga", 0.7712, 0.741, 0.7573], ["Ga", 0.3649, 0.9542, 0.7224], ["O", 0.6986, 0.9367, 0.854], ["Ga", 0.8207, 0.672, 0.8273], ["O", 0.2993, 0.2653, 0.6964], ["Ga", 0.9038, 0.0379, 0.7641], ["O", 0.0166, 0.2076, 0.6946], ["O", 0.4861, 0.4928, 0.6462], ["O", 0.6135, 0.3768, 0.8035], ["O", 0.3347, 0.8138, 0.6919], ["Ga", 0.7591, 0.0854, 0.8267], ["O", 0.5013, 0.9372, 0.7432], ["O", 0.9612, 0.8509, 0.8396], ["O", 0.6963, 0.3335, 0.7526], ["O", 0.4918, 0.9761, 0.9591], ["O", 0.96, 0.8952, 0.7655], ["Ga", 0.4536, 0.246, 0.7086], ["O", 0.2929, 0.6081, 0.7451], ["O", 0.242, 0.865, 0.8336], ["O", 0.6496, 0.0237, 0.6885], ["O", 0.0635, 0.9493, 0.7044], ["O", 0.7126, 0.6474, 0.8609], ["O", 0.1808, 0.3415, 0.9614], ["O", 0.1588, 0.5321, 0.8338], ["O", 0.8809, 0.5472, 0.8336], ["O", 0.8077, 0.1704, 0.96], ["Ga", 0.7257, 0.1912, 0.6665], ["O", 0.4055, 0.1349, 0.7405], ["O", 0.6106, 0.5631, 0.7497], ["Ga", 0.0966, 0.6653, 0.8268], ["O", 0.4068, 0.0773, 0.6904], ["O", 0.8238, 0.6412, 0.6428], ["O", 0.5063, 0.0085, 0.6418], ["O", 0.3791, 0.5694, 0.9221], ["O", 0.1892, 0.0897, 0.8025], ["O", 0.3305, 0.1997, 0.9617], ["O", 0.1661, 0.8455, 0.9634], ["Ga", 0.3303, 0.6479, 0.7085], ["Ga", 0.3474, 0.0176, 0.6548], ["Ga", 0.0527, 0.6088, 0.9023], ["O", 0.6515, 0.8328, 0.9591], ["O", 0.4696, 0.5726, 0.8116], ["Ga", 0.0364, 0.8324, 0.7374], ["O", 0.3851, 0.1712, 0.8473], ["O", 0.6811, 0.2059, 0.8395], ["O", 0.9864, 0.9826, 0.6455], ["Ga", 0.7406, 0.8167, 0.874], ["O", 0.2338, 0.7741, 0.9127], ["O", 0.3894, 0.4638, 0.8688], ["Ga", 0.4847, 0.9161, 0.7841], ["O", 0.6225, 0.5377, 0.9179], ["O", 0.1991, 0.8277, 0.7419], ["O", 0.8528, 0.3535, 0.687], ["O", 0.8805, 0.3211, 0.7994], ["Ga", 0.1832, 0.6662, 0.7624], ["O", 0.8266, 0.1468, 0.7457], ["O", 0.6072, 0.775, 0.9015], ["Ga", 0.5157, 0.2365, 0.7729], ["Ga", 0.2695, 0.1667, 0.8765], ["Ga", 0.3268, 0.5751, 0.884], ["Ga", 0.5638, 0.9113, 0.8821], ["Ga", 0.3321, 0.324, 0.6585], ["O", 0.4962, 0.704, 0.6901], ["O", 0.8458, 0.1605, 0.6418], ["O", 0.4676, 0.0106, 0.8796], ["Ga", 0.0083, 0.8311, 0.945], ["O", 0.1395, 0.499, 0.9039], ["O", 0.7025, 0.0531, 0.9066], ["O", 0.7354, 0.6774, 0.7959], ["O", 0.643, 0.3659, 0.9571], ["O", 0.0197, 0.5327, 0.64], ["Ga", 0.5593, 0.4876, 0.8773], ["O", 0.1718, 0.5304, 0.6869], ["O", 0.7077, 0.3274, 0.6433], ["Ga", 0.4981, 0.8486, 0.6651], ["O", 0.9121, 0.939, 0.89], ["O", 0.031, 0.005, 0.9576], ["O", 0.6117, 0.4036, 0.6992], ["Ga", 0.5473, 0.1882, 0.8646], ["Ga", 0.8618, 0.5028, 0.6617], ["Ga", 0.4697, 0.3536, 0.9406], ["O", 0.9211, 0.2175, 0.8508], ["Ga", 0.2833, 0.8588, 0.8738], ["Ga", 0.1215, 0.137, 0.7127], ["O", 0.4083, 0.3294, 0.773]]}, "definitions": "The barrier for holes is the channel's valence edge less the insulator's, and that for electrons is the insulator's conduction edge less the channel's. By our own rule, the glass's valence edge passes over one filled level for every 20 anions, which in oxides usually puts it 0.2 to 0.7 eV under the highest, and with nitrogen can put it further. Its conduction edge passes over up to as many empty levels that are spread over fewer than ten atoms.", "notes_on_the_results": {"known_limit": "Against 12 measured cases on GaN and SiC, ten of this method's conduction edges were within about 0.8 eV, as often high as low. MgO's was about 3 eV too low, and that of an oxide of Al and Ti 1.5 eV too high. So a change in the barrier for electrons between insulators was no better than predicting none. "}, "run_times": ["r²SCAN and HSE06 on the channel's crystal (4 atoms): 11 s on 16 vCPUs (Intel Xeon).", "melt, quench and vibrations of the glass with PET-MAD, 6 runs (125 atoms): 2,142 to 2,286 s each on 4 vCPUs (AMD EPYC).", "r²SCAN relaxation of the glass in the DFT code, 6 runs (125 atoms): 135 to 645 s each on 16 vCPUs (AMD EPYC, Intel Xeon).", "levels of the glass in the DFT code, once with HSE06 and twice with dielectric-dependent PBE0, 6 runs (125 atoms): 434 to 827 s each on 16 vCPUs (AMD EPYC).", "melt and quench of the insulator on the channel with PET-MAD, 10 runs (307 atoms): 1,399 to 2,267 s each on 16 vCPUs (AMD EPYC).", "r²SCAN relaxation of the stack in the DFT code, 10 runs (397 atoms): 241 to 685 s each on 16 vCPUs (AMD EPYC, Intel Xeon)."]}